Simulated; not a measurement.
{"formula": "Mg2Be3(PO4)3(OH)·6H2O", "space_group": "P6_3", "property": "electric field gradients and quadrupole couplings", "method": {"name": "r²SCAN", "program": "dft", "known_error": "In our tests on 74 crystals, 83 quadrupole couplings of various elements lay typically 10% from the measured ones, and within 25% four times in five, though small ones can be far off."}, "notes": ["The gradients are for atoms at rest. Vzz is the tensor's principal value of largest size. A coupling is the size of eQVzz/h, for the isotope's tabulated quadrupole moment Q (Stone, IAEA, INDC(NDS)-0833, 2021). A site's number counts its element's sites in the structure's order.", "Our tests had no ²H. Where water or a CH₃, NH₃ or NH₄ group turns, a measured coupling is an average, and can be far smaller.", "The remaining notes are on the crystal's structure and ground state.", "The gap in r²SCAN is typically 20 to 30% too narrow, by our tests."], "caution": "Some of these results are doubtful; see the notes after them.", "structure": {"cell": {"a": 9.918, "c": 8.091}, "sites": [["Mg", "2b", "1/3", "2/3", 0.0008], ["Mg", "2b", "1/3", "2/3", 0.3543], ["Be", "6c", 0.0783, 0.1949, 0.8261], ["H", "2a", 0, 0, 0.5], ["H", "6c", 0.0708, 0.4647, 0.8861], ["H", "6c", 0.0789, 0.6233, 0.8307], ["H", "6c", 0.1182, 0.3973, 0.5125], ["H", "6c", 0.1603, 0.5366, 0.6291], ["P", "6c", 0.1255, 0.3146, 0.1494], ["O", "2a", 0, 0, 0.3802], ["O", "6c", 0.0044, 0.7395, 0.7815], ["O", "6c", 0.0115, 0.7997, 0.1653], ["O", "6c", 0.0559, 0.2896, 0.9741], ["O", "6c", 0.1401, 0.5703, 0.8447], ["O", "6c", 0.1642, 0.5097, 0.5135], ["O", "6c", 0.242, 0.4873, 0.1741]], "relaxed_in": "r²SCAN", "starting_structure": "a calculated one from the Materials Project"}, "values": {"sites": {"Mg1": {"Vzz_1e21_V_per_m2": -0.57, "asymmetry": 0.0, "Vzz_axis": "along c", "isotope": "25Mg", "quadrupole_coupling_size_MHz": 2.72, "highest_NQR_line_MHz": 0.817}, "Mg2": {"Vzz_1e21_V_per_m2": -0.81, "asymmetry": 0.0, "Vzz_axis": "along c", "isotope": "25Mg", "quadrupole_coupling_size_MHz": 3.89, "highest_NQR_line_MHz": 1.17}, "Be": {"Vzz_1e21_V_per_m2": 0.24, "asymmetry": 0.17, "isotope": "9Be", "quadrupole_coupling_size_MHz": 0.305, "highest_NQR_line_MHz": 0.153}, "H1": {"Vzz_1e21_V_per_m2": 4.07, "asymmetry": 0.0, "isotope": "2H", "quadrupole_coupling_size_MHz": 0.281, "highest_NQR_line_MHz": 0.211}, "H2": {"Vzz_1e21_V_per_m2": 3.43, "asymmetry": 0.07, "isotope": "2H", "quadrupole_coupling_size_MHz": 0.237, "highest_NQR_line_MHz": 0.182}, "H3": {"Vzz_1e21_V_per_m2": 3.04, "asymmetry": 0.1, "isotope": "2H", "quadrupole_coupling_size_MHz": 0.21, "highest_NQR_line_MHz": 0.163}, "H4": {"Vzz_1e21_V_per_m2": 3.9, "asymmetry": 0.1, "isotope": "2H", "quadrupole_coupling_size_MHz": 0.269, "highest_NQR_line_MHz": 0.209}, "H5": {"Vzz_1e21_V_per_m2": 3.46, "asymmetry": 0.14, "isotope": "2H", "quadrupole_coupling_size_MHz": 0.239, "highest_NQR_line_MHz": 0.187}, "P": {"Vzz_1e21_V_per_m2": -1.21, "asymmetry": 0.71}, "O1": {"Vzz_1e21_V_per_m2": 10.5, "asymmetry": 0.0, "isotope": "17O", "quadrupole_coupling_size_MHz": 6.49, "highest_NQR_line_MHz": 1.95}, "O2": {"Vzz_1e21_V_per_m2": 8.95, "asymmetry": 0.43, "isotope": "17O", "quadrupole_coupling_size_MHz": 5.54, "highest_NQR_line_MHz": 1.61}, "O3": {"Vzz_1e21_V_per_m2": 8.82, "asymmetry": 0.21, "isotope": "17O", "quadrupole_coupling_size_MHz": 5.46, "highest_NQR_line_MHz": 1.62}, "O4": {"Vzz_1e21_V_per_m2": 9.08, "asymmetry": 0.32, "isotope": "17O", "quadrupole_coupling_size_MHz": 5.62, "highest_NQR_line_MHz": 1.65}, "O5": {"Vzz_1e21_V_per_m2": -11.3, "asymmetry": 0.96, "isotope": "17O", "quadrupole_coupling_size_MHz": 7.02, "highest_NQR_line_MHz": 1.87}, "O6": {"Vzz_1e21_V_per_m2": -14.4, "asymmetry": 0.71, "isotope": "17O", "quadrupole_coupling_size_MHz": 8.91, "highest_NQR_line_MHz": 2.47}, "O7": {"Vzz_1e21_V_per_m2": 8.95, "asymmetry": 0.24, "isotope": "17O", "quadrupole_coupling_size_MHz": 5.54, "highest_NQR_line_MHz": 1.64}}}, "ground_state": {"method": "r²SCAN", "program": "dft", "energy_above_hull_meV_per_atom": 0, "magnetic_order": "none"}, "notes_on_the_results": {"notes": ["Where the asymmetry is near 1, Vzz's sign and axis say little."]}, "run_times": {"this_property": ["r²SCAN single point with electric field gradients (80 atoms, 80 k-points): 24 s on 16 vCPUs (AMD EPYC)."]}}